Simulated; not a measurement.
{"formula": "Na2WO4", "space_group": "Fd-3m", "property": "elastic stiffness", "method": {"name": "r²SCAN, from the stresses under strains of about 1% with the atoms relaxed, at 0 K", "program": "dft", "known_error": "In our tests of r²SCAN on semiconductors and insulators without moments, the bulk modulus was typically 6% from the measured one (167 crystals), and the shear modulus 4%, mostly too high (57)."}, "notes": ["The constants are the independent ones, in Voigt's notation.", "The first three moduli are a polycrystal's, as Hill's means of Reuss's and Voigt's bounds, and they give the sound speeds and the Debye temperature. The hydrostatic bulk modulus is a single crystal's, in the limit of zero pressure. The minimum conductivity is Cahill's estimate of what vibrations alone would carry in the same solid fully disordered, at high temperature, and isn't the crystal's.", "An elastically stable crystal can still have unstable vibrations.", "The values leave out spin–orbit coupling.", "The remaining notes are on the crystal's structure and ground state.", "In a wide-gap oxide of Ti, V, Nb, Ta, Mo or W, the gap in r²SCAN is typically 0 to 15% below the measured edge of absorption, by our tests."], "caution": "The crystal's structure or ground state is in some doubt; see the notes after the results.", "structure": {"origin_choice": 2, "cell": {"a": 9.089}, "sites": [["Na", "16c", 0, 0, 0], ["W", "8b", 0.375, 0.375, 0.375], ["O", "32e", 0.2617, 0.2617, 0.2617]], "relaxed_in": "r²SCAN", "starting_structure": "a measured one from the Crystallography Open Database"}, "values": {"bulk_modulus_GPa": 60.2, "shear_modulus_GPa": 33.9, "young_modulus_GPa": 85.6, "poisson_ratio": 0.26, "elastically_stable": true, "elastic_constants_GPa": {"C11": 113, "C12": 34.0, "C44": 30.7}, "density_g_per_cm3": 5.2, "hydrostatic_bulk_modulus_GPa": 60.2, "bulk_modulus_bounds_GPa": [60.2, 60.2], "shear_modulus_bounds_GPa": [33.6, 34.2], "universal_anisotropy_index": 0.08, "bulk_over_shear_modulus": 1.78, "young_moduli_along_x_y_z_GPa": [96.9, 96.9, 96.9], "linear_compressibilities_along_x_y_z_per_TPa": [5.53, 5.53, 5.53], "longitudinal_sound_speed_km_per_s": 4.5, "transverse_sound_speed_km_per_s": 2.55, "mean_sound_speed_km_per_s": 2.84, "debye_temperature_K": 356, "minimum_lattice_thermal_conductivity_W_per_m_K": 0.95}, "ground_state": {"method": "r²SCAN", "program": "dft", "energy_above_hull_meV_per_atom": 0, "magnetic_order": "none"}, "notes_on_the_results": {"notes": ["The remaining notes are on the crystal's structure and ground state.", "Learned potentials relaxed some other structures of this formula and put them higher, and DFT didn't calculate them, so one may still be lower."]}, "run_times": {"this_property": ["r²SCAN relaxation in a fixed cell for the elastic constants, 3 runs (14 atoms, 5×5×5 k-mesh): from 6 s (1 step) to 60 s (5 steps) on 4 vCPUs, summing to 81 s."]}}